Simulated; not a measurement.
{"material": "amorphous Sc₀.₆Ti₀.₄O₁.₇ on Si", "family": "amorphous insulators on silicon, germanium and other cubic channels", "design": {"channel": "Si", "host": "Sc", "guest": "Ti", "share": 0.4, "nitrogen": 0}, "what": "band alignment of amorphous Sc₀.₆Ti₀.₄O₁.₇ and Si(001), as the mean of 10 stacks", "method": "A stack is periodic, with two abrupt interfaces on Si(001), and has no native oxide, interlayer, hydrogen or fixed charge. The insulator has just enough extra anions to take the electrons of the faces' cut bonds. The insulator was melted and quenched between the faces by the learned potential PET-MAD, with every mass set to 25 u, under restraints that keep the channel whole, its back bonds free of anions, the anions apart and the film unpolarised. Then r²SCAN relaxed it for up to about eight steps at one k-point, with the channel's inner planes held, and lined up the two sides by the potentials at their atoms. The insulator's edges are medians over 6 cells of the glass alone, which PET-MAD quenched and r²SCAN relaxed. They are from PBE0 with 1/ε∞ of exact exchange, in one snapshot of PET-MAD's zero-point and 300 K vibrations. The channel's edges are HSE06's at r²SCAN's lattice, with the valence edge raised as spin–orbit coupling raises r²SCAN's. The code is our DFT code, but for the channel's lattice and spin–orbit shift and the glass's ε∞, which are VASP's. The optical permittivity is from r²SCAN in VASP.", "check_against_measurements": {"summary": "This method failed its check, against internal photoemission from one group on 12 channels and photoemission from seven groups on silicon. Between channels, a change in the insulator's conduction edge over the channel's valence edge was 0.68 eV off (root mean square), where 0.5 was allowed and predicting no change gives 0.70. A change of insulator was 0.69 eV off for electrons, against 0.64, and 0.87 for holes, against 0.92. Without silica, both were about twice as far off as predicting no change. Against internal photoemission, the conduction edges of insulators other than silica lay 0.5 eV too low on silicon, on average, and 0.5 eV too high on germanium. Barriers for holes were 0.7 eV too high on average, and Al₂O₃'s and HfO₂'s on silicon 0.9 to 2.3 eV too high. Nine of the alloy channels weren't compared, SiGe among them. The channel's gap, which the barrier for electrons subtracts, is unchecked, as are the density, the permittivity and the bonds.", "properties": {}}, "caveats": ["The potential feels no long-range field, and it sets where the ions near the interface end up, and so the interface's dipole. Melting eight pairs again in r²SCAN moved their mean barriers by up to 0.7 eV, and the standard errors leave that out.", "A stack has a gap if r²SCAN gives it over 0.3 eV at its one k-point. The others are averaged in, and the mean is unsound if they are the majority.", "By our own rule, a cell is partly crystallised if its cations' strongest Bragg peak is over half a perfect crystal's. Glassy ones have 0.15 to 0.4 of it, and some lie between.", "The hybrid's gaps of these glasses can miss those of real films by about 2 eV either way. Silica's is 9.9 eV against a measured 8.9 (Afanas'ev and Stesmans, 2000)."], "against_photoemission": "This very pair wasn't compared. In the check's Sc₂O₃ on Si, the insulator's conduction edge over the channel's valence edge is 0.33 eV below one group's measured value, and the barrier for holes is 0.51 eV above what follows from that group's gap of the insulator. This design may miss by another amount.", "percent_of_stacks_with_a_gap": 70.0, "channel_gap_ev": 1.117, "values": {"electron_barrier_ev": 0.532, "hole_barrier_ev": 3.584, "insulator_gap_ev": 5.233, "density_g_cm3": 3.516, "optical_permittivity": 4.293}, "standard_errors_of_sampling": {"electron_barrier_ev": 0.098, "hole_barrier_ev": 0.094, "insulator_gap_ev": 0.055, "density_g_cm3": 0.031, "optical_permittivity": 0.073}, "standard_deviation_between_stacks_ev": 0.287, "with_the_glass_edges_from": {"r2scan": {"electron_barrier_ev": -0.23, "hole_barrier_ev": 2.796}, "hse06": {"electron_barrier_ev": 0.352, "hole_barrier_ev": 3.435}, "dielectric_dependent_pbe0_at_rest": {"electron_barrier_ev": 0.659, "hole_barrier_ev": 3.744}}, "partly_crystallised_but_counted_with_the_rest": {"stacks": "0 of 10", "cells_of_the_glass": "0 of 6"}, "definitions": "The barrier for holes is the channel's valence edge less the insulator's, and that for electrons is the insulator's conduction edge less the channel's. By our own rule, the glass's valence edge passes over one filled level for every 20 anions, which in oxides usually puts it 0.2 to 0.7 eV under the highest, and with nitrogen can put it further. Its conduction edge passes over up to as many empty levels that are spread over fewer than ten atoms.", "run_times": ["r²SCAN and HSE06 on the channel's crystal in our DFT code (8 atoms): 26 s on 16 vCPUs (Intel Xeon).", "melt, quench and vibrations of the glass with PET-MAD, 6 runs (108 atoms): 1,281 to 2,616 s each on 4 vCPUs (AMD EPYC, Intel Xeon).", "r²SCAN relaxation of the glass in our DFT code, 6 runs (108 atoms): 129 to 663 s each on 16 vCPUs (AMD EPYC, Intel Xeon).", "levels of the glass in our DFT code, once with HSE06 and twice with dielectric-dependent PBE0, 6 runs (108 atoms): 391 to 522 s each on 16 vCPUs (AMD EPYC, Intel Xeon).", "melt and quench of the insulator on the channel with PET-MAD, 10 runs (220 atoms): 527 to 1,508 s each on 16 vCPUs (AMD EPYC, Intel Xeon).", "r²SCAN relaxation of the stack in our DFT code, 10 runs (220 atoms): 136 to 450 s each on 16 vCPUs (AMD EPYC, Intel Xeon)."]}